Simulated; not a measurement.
{"formula": "PdSe6Br2", "space_group": "P-1", "property": "refractive index and optical absorption", "method": {"name": "r²SCAN+rVV10 by independent particles, moved to HSE06's gap, without excitons, local fields, phonons or spin–orbit coupling", "program": "dft", "known_error": "In our tests on 54 crystals with direct gaps over 1.2 eV, it missed the refractive index measured below the gap by 3% on average, while Abbe numbers were about a quarter too high, and absorption near the edge was often only half the measured."}, "notes": ["Local fields would lower the index and the absorption most for light polarised perpendicular to its chains.", "The onsets share the error of HSE06's gap. In our tests on nine compounds of Pd, Pt or Ir without moments, none an oxide, fluoride or chloride, HSE06 missed the measured gap by 0.3 eV on average, either way.", "Coordinates of k are in the reciprocal axes of the conventional cell."], "caution": "Some of these results are doubtful; see the notes after them.", "values": {"refractive_index_at_long_wavelengths": 2.8, "electronic_permittivity": 7.82, "refractive_index_at_589_nm": 3.34, "refractive_index_at_589_nm_by_polarisation": {"at 7° from a": 2.78, "at 34° from b": 3.42, "at 54° from c": 3.76}, "birefringence_at_long_wavelengths": 0.62, "birefringence_at_589_nm": 0.986, "abbe_number": null, "onset_of_direct_absorption_at_1_per_μm_eV": 2.0, "onset_above_band_gap_eV": 0.38, "onset_of_direct_absorption_at_10_per_μm_eV": 2.55, "direct_absorption_at_589_nm_per_μm": 3.3, "efficiency_of_an_ideal_solar_cell_0.5_μm_thick_by_direct_absorption_percent": 20.3}, "structure": {"cell": {"a": 4.367, "b": 7.592, "c": 8.025, "alpha": 66.25, "beta": 87.29, "gamma": 80.66}, "sites": [["Pd", "1a", 0, 0, 0], ["Se", "2i", 0.065, 0.5177, 0.7607], ["Se", "2i", 0.156, 0.73, 0.2859], ["Se", "2i", 0.1749, 0.2142, 0.4879], ["Br", "2i", 0.4026, 0.831, 0.8674]], "relaxed_in": "r²SCAN+rVV10", "starting_structure": "a calculated one from the Materials Project"}, "ground_state": {"method": "r²SCAN+rVV10", "program": "dft", "energy_above_hull_meV_per_atom": 4, "magnetic_order": "none"}, "notes_on_the_results": {"notes": ["Every transition is moved up by 0.68 eV, which makes the least direct gap 1.62 eV, as in HSE06. That is also its band gap.", "The transition across r²SCAN+rVV10's least direct gap, at the zone-boundary point k = (0.5, 0.5, 0.5), is forbidden or nearly so: its Kane energy 2|p|²/m is under 0.01 eV. The first transition at that point whose mean Kane energy is 1 eV or more lies 0.99 eV higher.", "Direct absorption that is under 1 per μm, but can still matter in a thick piece, begins at the least direct gap of 1.62 eV.", "Some polarisation reaches 1 per μm at 1.85 eV, and at 2.09 eV all of them do, a spread of 0.24 eV. The first polarisation lies at 46° from a and the last at 31° from c, 85° apart.", "Up to 9 eV, the mean ε₂, smoothed, has a peak of 11 at 4.2 eV.", "Light of 589 nm lies above the direct gap, so the index there is the real part of a complex one, which we haven't tested and which can change fast with the wavelength. The mean index rises by 0.3291 from 656 to 486 nm, for an Abbe number of 7.1, which doesn't count, since the crystal absorbs at or near those wavelengths.", "Sunlight (AM1.5G) offers 24.8 mA/cm² above the band gap of 1.62 eV, of which a film 500 nm thick on a mirror, with no reflection at its front, absorbs 16.9. With only the radiative loss of a perfect absorber with that gap, a film's efficiency would be 20.3%.", "The remaining notes are on the crystal's structure and ground state.", "In our tests on compounds of Rh, Ir, Pd, Pt or Au with oxygen or a halogen, so narrow a gap in r²SCAN+rVV10 was typically 45 to 65% narrower than HSE06's, which may itself be too wide."]}, "run_times": {"this_property": ["HSE06 single point with band energies (9 atoms, 72 k-points, bands at 6 k-points): 36 s on 16 vCPUs (AMD EPYC).", "r²SCAN+rVV10 single point with independent-particle optics, 2 runs (9 atoms, 144 k-points): 19 s (1 k-point for the optics, 20 empty bands) and 3.0 min (49 empty bands) on 16 vCPUs (AMD EPYC).", "Together these used 63 vCPU-minutes."]}}